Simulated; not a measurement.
{"formula": "MgNb2O6", "space_group": "Pbcn", "property": "relaxed structure and ground state", "method": {"name": "revPBE+D3", "program": "dft", "in_general": "The crystal is relaxed with density functional theory in a plane-wave PAW code, using revPBE+D3, with spin. That is revPBE, a GGA functional, with the D3(BJ) correction for dispersion forces. DFT starts from a learned potential's guess (PET-MAD or PET-OMat) where that lies near the starting structure, and from the starting structure too where the guess goes far. A few collinear magnetic orders are tried wherever a moment survives, and the relaxation keeps the starting symmetry unless such an order lowers it. All this is at 0 K, for perfectly ordered crystals, without zero-point energy, spin–orbit coupling or a Hubbard U."}, "structure": {"cell": {"a": 14.216, "b": 5.733, "c": 5.033}, "sites": [["Mg", "4c", 0, 0.1675, 0.25], ["Nb", "8d", 0.1596, 0.3157, 0.7487], ["O", "8d", 0.0796, 0.114, 0.59], ["O", "8d", 0.095, 0.3957, 0.0713], ["O", "8d", 0.2447, 0.3755, 0.4213]], "relaxed_in": "revPBE+D3", "starting_structure": "a measured one from the Crystallography Open Database", "before_relaxation": {"space_group": "Pbcn", "cell": {"a": 14.188, "b": 5.7, "c": 5.033}, "sites": [["Mg", "4c", 0, 0.1688, 0.25], ["Nb", "8d", 0.1599, 0.3181, 0.7462], ["O", "8d", 0.0796, 0.1163, 0.5923], ["O", "8d", 0.0955, 0.3944, 0.0679], ["O", "8d", 0.244, 0.3778, 0.4167]]}}, "values": {"volume_Å3_per_atom": 11.39, "density_g_per_cm3": 4.96, "formation_energy_eV_per_atom": -2.643, "band_gap_eV": 3.7, "least_direct_gap_eV": 3.7, "magnetic_order": "none"}, "measured": ["Measured at an unlisted temperature: a = 14.188 Å, b = 5.700 Å and c = 5.033 Å (Pagola et al., Journal of Solid State Chemistry, 1997; COD 9012222). The relaxed volume is 0.8% larger. In the measured cell, the relaxed fractional coordinates put every atom within 0.03 Å of its measured place."], "notes_on_the_results": {"notes": ["Relaxed MgNb₂O₆: space group Pbcn, 36 atoms in the primitive cell, 11.39 Å³ per atom, 4.96 g/cm³", "Neighbours: Mg has 6 O (2 at 2.07, 2 at 2.08 and 2 at 2.13 Å) [MgO₆ octahedron, angles 81 to 102°]. Nb has 6 O at 1.81 to 2.31 Å [NbO₆ octahedron, uneven bonds, angles 76 to 106°]. O1 has 1 Nb at 1.81 Å and 2 Mg at 2.07 and 2.13 Å. O2 has 2 Nb at 1.92 and 2.09 Å and 1 Mg at 2.08 Å. O3 has 3 Nb (1 at 1.95, 1 at 2.07 and 1 at 2.31 Å). The shortest Mg–Mg distance is 3.17 Å, Nb–Nb 3.29 Å and Mg–Nb 3.49 Å.", "Formation energy: −2.643 eV per atom, from hcp Mg (space group P6_3/mmc), bcc Nb (space group Im-3m) and O₂ molecules.", "Magnetism: no moments survive from a start with parallel spins.", "Band gap (revPBE+D3): 3.70 eV, direct, at Γ."]}, "run_times": {"this_calculation": ["The learned potential PET-MAD, first guess at the structure, which DFT may not use (36 atoms): 94 s on 4 vCPUs (AMD EPYC).", "revPBE+D3 single point, 2 runs (36 atoms): 18 s (100 k-points) and 21 s (24 k-points, spin-polarised) on 4 vCPUs (AMD EPYC).", "revPBE+D3 relaxation (36 atoms, 24 k-points, 6 steps): 9 s on 16 vCPUs (Intel Xeon).", "revPBE+D3 single point with band energies (36 atoms, 24 k-points, bands at 47 k-points): 11 s on 16 vCPUs (AMD EPYC).", "revPBE+D3 single point with band energies (36 atoms, 24 k-points, bands at 19 k-points): 28 s on 4 vCPUs (AMD EPYC).", "s-dftd3, D3 dispersion energies at several volumes (36 atoms): 1 s on 4 vCPUs (AMD EPYC).", "Together these used 16 vCPU-minutes."]}}